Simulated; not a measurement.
{"formula": "Cd(IO3)2", "space_group": "P2_12_12_1", "property": "spin–orbit splittings at the band edges", "method": {"name": "r²SCAN with spin–orbit coupling", "program": "dft", "known_error": "In our tests on 11 semiconductors with no atom heavier than tellurium, r²SCAN's split-off energies were typically 5% under the measured ones (in Carrier and Wei, arXiv:cond-mat/0403409), while its gaps are usually too narrow, and its spin splittings have had only one test against measurement (Sakano et al., arXiv:1205.3005)."}, "notes": ["The bands, and so the gap, were made self-consistent with spin–orbit coupling, with no atom moved.", "Coordinates of k are in the reciprocal axes of the conventional cell.", "The remaining notes are on the crystal's structure and ground state.", "A real form can lie above another if it is made at high pressure or temperature. DFT can also misrank two forms, as r²SCAN puts rutile above anatase, and hcp Co above bcc.", "The gap in r²SCAN+rVV10 is typically 20 to 30% too narrow, by our tests."], "values": {"r²SCAN_gap_without_the_coupling_eV": 3.75, "r²SCAN_gap_with_the_coupling_eV": 3.66, "valence_top_at": "near k = (0.25, 0.29, 0)", "conduction_bottom_at": "near k = (0, 0.04, 0)", "valence_spin_splitting_meV": 15, "conduction_spin_splitting_meV": 40, "conduction_spin_splitting_coefficient_α_eV_Å": 0.46}, "structure": {"cell": {"a": 5.534, "b": 5.833, "c": 17.258}, "sites": [["Cd", "4a", 0.2071, 0.1744, 0.0936], ["I", "4a", 0.0367, 0.86, 0.9226], ["I", "4a", 0.2492, 0.7239, 0.2896], ["O", "4a", 0.0176, 0.0411, 0.2095], ["O", "4a", 0.0431, 0.4749, 0.837], ["O", "4a", 0.0449, 0.6039, 0.5156], ["O", "4a", 0.108, 0.4936, 0.6627], ["O", "4a", 0.1388, 0.8786, 0.3759], ["O", "4a", 0.2237, 0.1852, 0.5478]], "relaxed_in": "r²SCAN+rVV10", "starting_structure": "a measured one from the Crystallography Open Database"}, "ground_state": {"method": "r²SCAN+rVV10", "program": "dft", "energy_above_hull_meV_per_atom": 6, "magnetic_order": "none"}, "notes_on_the_results": {"notes": ["Without the coupling, neither edge is a threefold level that lies clear of the other bands, so no split-off energy is given.", "Spins at the valence edge: the band's two branches lie 15 meV apart. The edge is a valley away from the k-points at which time reversal makes them meet, so it has no linear coefficient.", "Spins at the conduction edge: the band's two branches lie 40 meV apart. The edge lies 0.045 Å⁻¹ from Γ, where time reversal makes them meet, and 13 meV lower than the band there. Near Γ they part by 2αk, with a linear coefficient α of 0.46 eV Å along [0 1 0], 0.16 along [1 0 0], and 0.08 at right angles to both. The spins point towards the point or away from it, in a radial pattern, one way where k lies along [0 0 1] and the other way where it lies across that. Their component along any one axis makes up at most 87% of their squared length, with each direction of k weighted by its splitting squared. Rashba's pattern makes up 0% of the spins' squared length, with the same weights.", "The remaining notes are on the crystal's structure and ground state.", "The crystal lies 6 meV per atom above another structure of this formula, one from the Materials Project in space group Pca2_1."]}, "run_times": {"this_property": ["r²SCAN single point (36 atoms, 18 k-points): 31 s on 4 vCPUs (AMD EPYC).", "r²SCAN single point (36 atoms, 80 k-points): 22 s on 16 vCPUs (AMD EPYC).", "r²SCAN single point with band energies, 4 runs (36 atoms, 18 k-points): from 24 s (bands at 25 k-points) to 33 s (bands at 49 k-points) on 16 vCPUs (AMD EPYC), summing to 1.8 min.", "r²SCAN+SOC single point with band energies (36 atoms, 18 k-points, with a search for the band edges over many further k-points): 4.5 min on 16 vCPUs (AMD EPYC).", "Together these used 1.8 vCPU-hours."]}}